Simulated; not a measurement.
{"formula": "Ag2Ge3Te4", "space_group": "C2/m", "property": "electric field gradients and quadrupole couplings", "method": {"name": "r²SCAN+rVV10", "program": "dft", "known_error": "In our tests on 74 crystals, 83 quadrupole couplings of various elements lay typically 10% from the measured ones, and within 25% four times in five, though small ones can be far off."}, "notes": ["The gradients are for atoms at rest. Vzz is the tensor's principal value of largest size. A coupling is the size of eQVzz/h, for the isotope's tabulated quadrupole moment Q (Stone, IAEA, INDC(NDS)-0833, 2021). A site's number counts its element's sites in the structure's order.", "Spin–orbit coupling is left out, which can move the gradients at and beside Te. In our tests it moved some heavy elements' by next to nothing, and Bi's in Bi₂Se₃ by over half.", "The remaining notes are on the crystal's structure and ground state.", "r²SCAN+rVV10 puts Cu's and Ag's filled d levels too high, so such a compound's gap is typically 0.6 to 1.1 eV too narrow, and can close."], "caution": "Some of these results are doubtful; see the notes after them.", "structure": {"cell": {"a": 13.888, "b": 4.369, "c": 9.815, "beta": 126.91}, "sites": [["Ag", "4i", 0.3046, 0, 0.6082], ["Ge", "2a", 0, 0, 0], ["Ge", "4i", 0.37, 0, 0.2276], ["Te", "4i", 0.0489, 0, 0.3427], ["Te", "4i", 0.3215, 0, 0.9119]], "relaxed_in": "r²SCAN+rVV10", "starting_structure": "a calculated one from the Alexandria database"}, "values": {"sites": {"Ag": {"Vzz_1e21_V_per_m2": 2.66, "asymmetry": 0.55}, "Ge1": {"Vzz_1e21_V_per_m2": -2.73, "asymmetry": 0.05, "Vzz_axis": "along c (towards a neighbouring Te)", "isotope": "73Ge", "quadrupole_coupling_size_MHz": 13.0, "highest_NQR_line_MHz": 2.16}, "Ge2": {"Vzz_1e21_V_per_m2": -4.57, "asymmetry": 0.21, "Vzz_axis": "towards a neighbouring Te", "isotope": "73Ge", "quadrupole_coupling_size_MHz": 21.7, "highest_NQR_line_MHz": 3.6}, "Te1": {"Vzz_1e21_V_per_m2": -17.8, "asymmetry": 0.44}, "Te2": {"Vzz_1e21_V_per_m2": 5.9, "asymmetry": 0.93}}}, "ground_state": {"method": "r²SCAN+rVV10", "program": "dft", "energy_above_hull_meV_per_atom": 101, "magnetic_order": "none"}, "notes_on_the_results": {"notes": ["By Löwdin's projections, Ge1's p orbital along the axis of Vzz holds 0.74 electrons, and the two across it 0.70 each on average; Ge2's p orbital along the axis of Vzz holds 0.73 electrons, and the two across it 0.69 each on average. These counts move charge from anions to cations, so they compare only between sites with like neighbours, and to about 0.03 electron. In our tests an imbalance of under 0.2 electron followed the gradient poorly.", "Where the asymmetry is near 1, Vzz's sign and axis say little."]}, "run_times": {"this_property": ["r²SCAN+rVV10 single point with electric field gradients (9 atoms, 180 k-points): 27 s on 4 vCPUs (AMD EPYC).", "r²SCAN+rVV10 single point (9 atoms, 180 k-points): 31 s on 4 vCPUs (AMD EPYC).", "Together these used 3.9 vCPU-minutes."]}}